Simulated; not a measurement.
{"formula": "K3La3CeSe8", "space_group": "R-3m", "property": "relaxed structure and formation energy", "method": {"name": "r²SCAN+rVV10", "program": "dft", "known_error": "On compounds with a large volume per atom in our tests, it missed measured formation enthalpies by 0.06 eV per atom and volumes by 1.7% on average. Its competing phases and elements may have used any of our builds. Put on one zero, their energies agreed within 0.13 meV per atom in nine of ten, but about one magnetic run in fifty ended in another state."}, "notes": ["A learned potential took the relaxation's first steps, and DFT finished it. No distortion of lower symmetry was looked for, except any that an order of spins or orbitals brings, so the crystal may be unstable against one.", "The hull is built from a list of measured and predicted phases of these elements, in the same method. Most of those were relaxed by a learned potential and then loosely by DFT, which in a few left the potential's cell as it was.", "A label such as Se1 counts that element's sites, in the structure's order.", "The formation energy is relative to bcc K, double hcp La, fcc Ce and trigonal Se.", "Our list of phases has no other structure of this formula, so none was compared.", "r²SCAN leaves the 4f electron of trivalent Ce at the Fermi level, which can make an insulator a metal. A partly filled 4f shell has several states in r²SCAN, and a calculation can end in one that is up to 0.1 eV per atom above the lowest.", "The gap in r²SCAN+rVV10 is typically 20 to 30% too narrow, by our tests."], "caution": "Some of these results are doubtful; see the notes after them.", "values": {"formation_energy_eV_per_atom": -2.021, "energy_above_hull_meV_per_atom": 47, "cohesive_energy_eV_per_atom": 4.78, "band_gap_eV": 1.3, "gap_is_direct": true, "least_direct_gap_eV": 1.3, "density_g_per_cm3": 4.32, "volume_Å3_per_atom": 33.45, "magnetic_order": "none", "dimensions_of_bonding": 3, "is_polar": false, "nearest_neighbours_Å": {"Ce–Se": 2.87, "La–Se": 3.01, "K–Se": 3.32}, "neighbours": {"K": "6 Se (2 at 3.32 and 4 at 3.33 Å) [KSe₆ octahedron, angles 78 to 102°]", "La": "6 Se (2 at 3.01 and 4 at 3.02 Å) [LaSe₆ octahedron, angles 82 to 98°]", "Ce": "6 Se at 2.87 Å [CeSe₆ octahedron, angles 87 to 93°]", "Se1": "3 La at 3.01 Å and 3 K at 3.32 Å", "Se2": "1 Ce at 2.87 Å, 2 La at 3.02 Å and 2 K at 3.33 Å"}, "lowest_mixture_of_other_formulas": [{"formula": "KLaSe2", "space_group": "R-3m", "share_of_atoms": 0.533, "formation_energy_eV_per_atom": -2.097, "structure_is_by_analogy": true}, {"formula": "KCeSe2", "space_group": "R-3m", "share_of_atoms": 0.267, "formation_energy_eV_per_atom": -2.028, "structure_is_by_analogy": true}, {"formula": "LaSe2", "space_group": "P2_1/c", "share_of_atoms": 0.2, "formation_energy_eV_per_atom": -2.043, "structure_is_from": "the Materials Project"}], "energy_above_that_mixture_meV_per_atom": 47}, "structure": {"cell": {"a": 8.747, "c": 22.723}, "sites": [["K", "9d", 0.5, 0, 0.5], ["La", "9e", 0.5, 0, 0], ["Ce", "3a", 0, 0, 0], ["Se", "6c", 0, 0, 0.2614], ["Se", "18h", 0.1594, 0.8406, 0.0686]], "relaxed_in": "r²SCAN+rVV10", "before_relaxation": {"source": "a calculated one from the Alexandria database", "space_group": "R-3m", "cell": {"a": 8.813, "c": 23.207}, "sites": [["K", "9d", 0.5, 0, 0.5], ["La", "9e", 0.5, 0, 0], ["Ce", "3a", 0, 0, 0], ["Se", "6c", 0, 0, 0.2629], ["Se", "18h", 0.1596, 0.8404, 0.067]]}}, "notes_on_the_results": {"notes": ["Through its 6 Se, La shares edges with 4 La and 2 Ce. Through its 6 Se, Ce shares edges with 6 La. That count leaves out K.", "No moments survive from a start with parallel spins.", "The band gap is direct, at Γ. The conduction bands are as low at the zone-boundary point k = (0, 0.5, 1), to within 0.01 eV. Here k is in the reciprocal axes of the conventional cell.", "Its Ce comes out tetravalent, with no moment, which is doubtful in a compound without N, O, F or Cl: in our tests Ce was trivalent in all 30 such compounds that had a gap and a measured structure, though most of their formulas ask for that. So the real crystal, if it exists, may have moments on Ce, and then a narrower gap or none, whatever the method's usual error."]}, "run_times": {"relaxation_and_ground_state": ["The learned potential PET-MAD, first guess at the structure, which DFT may not use (15 atoms): 11 s on 4 vCPUs (Intel Xeon).", "r²SCAN+rVV10 single point (15 atoms, 25 k-points, spin-polarised): 34 s on 4 vCPUs (Intel Xeon).", "r²SCAN+rVV10 single point (15 atoms, 108 k-points): 11 s on 16 vCPUs (Intel Xeon).", "r²SCAN+rVV10 relaxation (15 atoms, 25 k-points, 5 steps): 12 s on 16 vCPUs (Intel Xeon).", "r²SCAN+rVV10 single point with band energies, 2 runs (15 atoms, 25 k-points): 16 s (bands at 43 k-points) and 17 s (bands at 35 k-points) on 16 vCPUs (Intel Xeon).", "Together these used 18 vCPU-minutes."]}}